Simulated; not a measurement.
{"formula": "Rb2Pt(CN)4", "space_group": "Imma", "property": "phonon spectrum", "method": {"name": "harmonic phonons by finite displacements in r²SCAN", "program": "The DFT code for the forces and phonopy 4.13 for the interpolation, with our own scripts for the force constants and sums", "known_error": "In our tests of r²SCAN on insulators without moments, the highest optical frequency at Γ, without any longitudinal shift, was typically 1.3% from the measured one (91 crystals) and the entropy at 298 K 1.2% (62), with nine in ten within about 6 and 4%, but one soft polar mode was 30% too low."}, "notes": ["The force constants are from frozen waves at 5 distinct wavevectors, on a superlattice that is at least 14 Å across.", "The LO–TO splitting is from Born charges and ε∞ found by perturbation theory with r²SCAN.", "The sums over the modes are given whether or not the crystal survives to each temperature, and leave out anharmonicity and thermal expansion.", "An instability between the calculated wavevectors could be missed, as could a weak one to a uniform strain.", "The Debye temperature is that of a Debye spectrum with the same mean frequency, and can lie far from the usual one, which rests on the sound waves.", "The dispersion's lines are in the reciprocal axes of the conventional cell, and run from Γ up to the wave that doubles the primitive cell. A point with * is interpolated, which is least sure for the lowest branches, and can make a real mode imaginary. At ζ = 0 the longitudinal modes have their shift for that direction.", "Wavevectors q are in the reciprocal axes of the conventional cell.", "The values leave out spin–orbit coupling.", "The remaining notes are on the crystal's structure and ground state.", "The gap in r²SCAN is typically 20 to 30% too narrow, by our tests.", "With spin–orbit coupling a gap in r²SCAN is usually too narrow, so it needn't be nearer the real one than the gap without."], "values": {"has_imaginary_modes": false, "highest_frequency_cm-1": 2221, "optical_frequencies_at_gamma_cm-1": [36, 38, 44, 53, 55, 56, 58, 63, 64, 65, 65, 67, 71, 79, 86, 87, 89, 99, 106, 114, 115, 121, 128, 129, 134, 138, 143, 154, 159, 174, 186, 326, 332, 332, 342, 346, 350, 410, 411, 411, 412, 464, 470, 470, 470, 482, 484, 487, 488, 495, 503, 525, 526, 528, 529, 2170, 2171, 2174, 2175, 2187, 2189, 2214, 2220], "frequencies_at_zone_boundary_cm-1": {"q = (0, 1/2, 1/2)": [20, 29, 31, 38, 41, 46, 46, 51, 57, 60, 61, 62, 66, 72, 74, 78, 80, 81, 89, 94, 100, 101, 106, 112, 114, 131, 132, 134, 148, 150, 163, 164, 169, 179, 325, 332, 334, 344, 347, 349, 408, 411, 412, 416, 464, 469, 469, 471, 483, 485, 485, 486, 495, 503, 525, 527, 528, 530, 2169, 2171, 2173, 2182, 2186, 2190, 2214, 2220], "q = (1/2, 0, 1/2)": [25, 26, 34, 40, 40, 44, 48, 51, 51, 59, 66, 67, 70, 73, 76, 77, 81, 81, 81, 84, 109, 109, 121, 124, 124, 129, 129, 134, 145, 150, 155, 162, 167, 174, 329, 329, 338, 338, 348, 348, 411, 411, 412, 412, 467, 467, 470, 470, 484, 484, 485, 485, 499, 500, 526, 526, 529, 529, 2172, 2173, 2173, 2173, 2188, 2189, 2216, 2216], "q = (1/2, 1/2, 0)": [28, 28, 34, 34, 45, 45, 53, 53, 56, 56, 62, 62, 71, 71, 76, 76, 81, 81, 85, 85, 113, 113, 118, 118, 129, 129, 133, 133, 140, 140, 156, 156, 176, 176, 331, 331, 338, 338, 348, 348, 411, 411, 412, 412, 467, 467, 470, 470, 484, 484, 485, 485, 500, 500, 526, 526, 529, 529, 2172, 2172, 2174, 2174, 2189, 2189, 2216, 2216], "q = (0, 0, 1)": [34, 36, 38, 39, 40, 43, 46, 47, 48, 50, 54, 55, 57, 65, 70, 76, 80, 82, 84, 96, 106, 113, 114, 122, 124, 130, 135, 137, 141, 151, 152, 153, 159, 193, 325, 332, 332, 342, 344, 352, 410, 410, 412, 412, 464, 467, 469, 473, 484, 484, 485, 486, 495, 504, 525, 527, 528, 531, 2170, 2171, 2176, 2177, 2185, 2195, 2214, 2221]}, "dispersion_cm-1": {"(ζ, 0, 0)": {"ζ = 0": [0, 0, 0, 36, 38, 44, 53, 56, 56, 59, 63, 64, 65, 67, 68, 71, 79, 86, 87, 89, 99, 109, 114, 115, 122, 128, 129, 134, 143, 154, 159, 172, 174, 186, 326, 332, 333, 342, 346, 350, 410, 411, 411, 412, 464, 470, 470, 470, 482, 484, 487, 488, 495, 503, 525, 526, 528, 529, 2170, 2171, 2174, 2175, 2187, 2189, 2214, 2220], "ζ = 1/2*": [25, 25, 31, 37, 42, 43, 44, 49, 51, 58, 58, 65, 69, 73, 74, 77, 77, 82, 83, 101, 108, 109, 120, 122, 124, 130, 131, 137, 139, 141, 144, 164, 172, 186, 329, 329, 337, 337, 345, 351, 411, 411, 411, 411, 466, 467, 469, 471, 483, 484, 486, 486, 499, 500, 526, 527, 528, 529, 2172, 2172, 2173, 2174, 2187, 2190, 2216, 2217], "ζ = 1": [34, 36, 38, 39, 40, 43, 46, 47, 48, 50, 54, 55, 57, 65, 70, 76, 80, 82, 84, 96, 106, 113, 114, 122, 124, 130, 135, 137, 141, 151, 152, 153, 159, 193, 325, 332, 332, 342, 344, 352, 410, 410, 412, 412, 464, 467, 469, 473, 484, 484, 485, 486, 495, 504, 525, 527, 528, 531, 2170, 2171, 2176, 2177, 2185, 2195, 2214, 2221]}, "(0, ζ, 0)": {"ζ = 0": [0, 0, 0, 36, 38, 44, 55, 55, 56, 59, 63, 64, 65, 65, 67, 73, 79, 86, 87, 99, 100, 106, 114, 115, 121, 128, 129, 134, 138, 154, 159, 161, 174, 186, 326, 332, 333, 342, 346, 350, 410, 411, 412, 414, 464, 470, 470, 470, 482, 484, 487, 488, 495, 503, 525, 526, 528, 531, 2170, 2171, 2174, 2183, 2187, 2189, 2214, 2220], "ζ = 1/2*": [17, 22, 35, 38, 42, 45, 48, 52, 56, 56, 58, 59, 66, 66, 74, 78, 81, 85, 87, 89, 92, 107, 115, 117, 122, 131, 133, 135, 145, 148, 157, 159, 165, 188, 325, 333, 334, 342, 347, 349, 410, 410, 412, 413, 464, 469, 469, 472, 483, 484, 486, 486, 495, 503, 525, 527, 528, 531, 2170, 2171, 2175, 2179, 2186, 2193, 2214, 2221], "ζ = 1": [34, 36, 38, 39, 40, 43, 46, 47, 48, 50, 54, 55, 57, 65, 70, 76, 80, 82, 84, 96, 106, 113, 114, 122, 124, 130, 135, 137, 141, 151, 152, 153, 159, 193, 325, 332, 332, 342, 344, 352, 410, 410, 412, 412, 464, 467, 469, 473, 484, 484, 485, 486, 495, 504, 525, 527, 528, 531, 2170, 2171, 2176, 2177, 2185, 2195, 2214, 2221]}, "(0, 0, ζ)": {"ζ = 0": [0, 0, 0, 37, 38, 44, 53, 55, 59, 63, 64, 65, 65, 65, 68, 71, 79, 86, 89, 96, 99, 106, 114, 115, 121, 128, 129, 138, 143, 150, 155, 159, 174, 187, 326, 332, 333, 342, 346, 350, 410, 411, 411, 414, 464, 470, 470, 470, 482, 484, 487, 488, 495, 503, 525, 528, 528, 529, 2170, 2171, 2175, 2181, 2187, 2189, 2214, 2220], "ζ = 1/2*": [18, 21, 39, 40, 41, 44, 45, 50, 58, 58, 60, 61, 67, 67, 72, 73, 80, 81, 85, 89, 99, 100, 116, 122, 128, 128, 133, 134, 146, 147, 151, 167, 171, 179, 326, 332, 332, 343, 347, 349, 410, 410, 412, 413, 464, 469, 470, 472, 483, 485, 485, 485, 495, 503, 525, 528, 528, 530, 2170, 2171, 2176, 2177, 2186, 2192, 2214, 2220], "ζ = 1": [34, 36, 38, 39, 40, 43, 46, 47, 48, 50, 54, 55, 57, 65, 70, 76, 80, 82, 84, 96, 106, 113, 114, 122, 124, 130, 135, 137, 141, 151, 152, 153, 159, 193, 325, 332, 332, 342, 344, 352, 410, 410, 412, 412, 464, 467, 469, 473, 484, 484, 485, 486, 495, 504, 525, 527, 528, 531, 2170, 2171, 2176, 2177, 2185, 2195, 2214, 2221]}}, "density_of_states": {"bin_width_cm-1": 200, "percent_of_modes": [52, 9, 27, 0, 0, 0, 0, 0, 0, 0, 9, 3]}, "mean_frequency_cm-1": 473, "mean_frequency_by_element_cm-1": {"Rb": 68, "Pt": 117, "C": 728, "N": 508}, "debye_temperature_of_the_mean_frequency_K": 907, "widest_gap_cm-1": 1638, "branch_groups": [{"branches": 34, "range_cm-1": [0, 193], "kinetic_energy_percent": {"N": 40, "Rb": 35, "Pt": 15}}, {"branches": 6, "range_cm-1": [325, 352], "kinetic_energy_percent": {"C": 72, "N": 28}}, {"branches": 4, "range_cm-1": [408, 416], "kinetic_energy_percent": {"N": 46, "C": 38, "Pt": 16}}, {"branches": 4, "range_cm-1": [464, 473], "kinetic_energy_percent": {"C": 65, "N": 35}}, {"branches": 4, "range_cm-1": [482, 488], "kinetic_energy_percent": {"C": 66, "N": 34}}, {"branches": 2, "range_cm-1": [495, 504], "kinetic_energy_percent": {"C": 82, "N": 11}}, {"branches": 4, "range_cm-1": [525, 531], "kinetic_energy_percent": {"C": 85}}, {"branches": 6, "range_cm-1": [2169, 2195], "kinetic_energy_percent": {"C": 56, "N": 44}}, {"branches": 2, "range_cm-1": [2214, 2221], "kinetic_energy_percent": {"C": 58, "N": 42}}], "zero_point_energy_meV_per_atom": 87.9, "vibrational_free_energy_meV_per_atom": {"50 K": 87, "100 K": 82, "200 K": 64, "298 K": 38, "600 K": -78, "1000 K": -283}, "vibrational_entropy_J_per_K_mol_atoms": {"50 K": 5.6, "100 K": 12.4, "200 K": 22.1, "298 K": 29.2, "600 K": 43.4, "1000 K": 54.8}, "isochoric_heat_capacity_J_per_K_mol_atoms": {"50 K": 7.7, "100 K": 11.7, "200 K": 16.5, "298 K": 18.9, "600 K": 21.5, "1000 K": 23.0}, "isochoric_specific_heat_at_298_K_J_per_g_K": 0.442, "mean_on_site_force_constant_N_per_m": {"Rb": 27, "Pt": 430, "C": 740, "N": 620}, "rms_displacement_along_one_axis_at_298_K_Å": {"Rb": 0.181, "Pt": 0.155, "C": 0.168, "N": 0.202}, "rms_displacement_along_one_axis_at_0_K_Å": {"Rb": 0.058, "Pt": 0.043, "C": 0.07, "N": 0.086}, "rms_displacement_by_axis_at_298_K_Å": {"Rb": {"a": 0.195, "b": 0.167, "c": 0.179}, "Pt": {"a": 0.182, "b": 0.135, "c": 0.144}, "C": {"a": 0.193, "b": 0.151, "c": 0.158}, "N": {"a": 0.225, "b": 0.184, "c": 0.194}}}, "structure": {"cell": {"a": 7.435, "b": 11.167, "c": 11.184}, "sites": [["Rb", "4a", 0, 0, 0], ["Rb", "4e", 0, 0.25, 0.7221], ["Pt", "4c", 0.25, 0.25, 0.25], ["C", "8g", 0.25, 0.0727, 0.25], ["C", "8i", 0.2373, 0.25, 0.0733], ["N", "8g", 0.25, 0.5315, 0.25], ["N", "8i", 0.2206, 0.25, 0.9699]], "relaxed_in": "r²SCAN", "starting_structure": "a measured one from the Crystallography Open Database"}, "ground_state": {"method": "r²SCAN", "program": "dft", "energy_above_hull_meV_per_atom": 0, "magnetic_order": "none"}, "notes_on_the_results": {"notes": ["The optical frequencies at Γ are without the shift of the longitudinal modes, which takes none above the highest.", "The zone's boundary is listed only where a wave doubles the cell. The softest mode there has 63% of its kinetic energy on Rb and 28% on N, and moves the atoms mostly along a."]}, "run_times": {"this_property": ["r²SCAN single point (22 atoms, 32 k-points): 21 s on 4 vCPUs (AMD EPYC).", "r²SCAN single point, 94 runs: from 6 s (22 atoms, 32 k-points) to 44 s (44 atoms, 16 k-points) on 16 vCPUs, summing to 26 min.", "r²SCAN DFPT permittivity and Born charges with their ground state (22 atoms, 32 k-points, further k-points of its own for the field's response): 46 s on 16 vCPUs (AMD EPYC).", "phonopy, phonon spectrum and thermal properties from given force constants (22 atoms): 12 s on 4 vCPUs (Intel Xeon).", "phonopy, phonon density of states from given force constants (22 atoms): 4 s on 4 vCPUs (Intel Xeon).", "phonopy, phonon dispersion from given force constants (22 atoms): 2 s on 4 vCPUs (Intel Xeon).", "Together these used 7.2 vCPU-hours."]}}